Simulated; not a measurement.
{"formula": "Ru9Al3B8", "space_group": "P-62m", "property": "electric field gradients and quadrupole couplings", "method": {"name": "r²SCAN", "program": "dft", "known_error": "In our tests on 74 crystals, 83 quadrupole couplings of various elements lay typically 10% from the measured ones, and within 25% four times in five, though small ones can be far off."}, "notes": ["The gradients are for atoms at rest. Vzz is the tensor's principal value of largest size. A coupling is the size of eQVzz/h, for the isotope's tabulated quadrupole moment Q (Stone, IAEA, INDC(NDS)-0833, 2021). A site's number counts its element's sites in the structure's order."], "values": {"sites": {"Ru1": {"Vzz_1e21_V_per_m2": -3.92, "asymmetry": 0.54, "isotope": "101Ru", "quadrupole_coupling_size_MHz": 43.6, "highest_NQR_line_MHz": 12.4}, "Ru2": {"Vzz_1e21_V_per_m2": -3.86, "asymmetry": 0.72, "isotope": "101Ru", "quadrupole_coupling_size_MHz": 42.9, "highest_NQR_line_MHz": 11.9}, "Al": {"Vzz_1e21_V_per_m2": -2.18, "asymmetry": 0.29, "Vzz_axis": "at right angles to c (along its bonds to B and Ru)", "isotope": "27Al", "quadrupole_coupling_size_MHz": 7.73, "highest_NQR_line_MHz": 2.28}, "B1": {"Vzz_1e21_V_per_m2": -0.39, "asymmetry": 0.0, "isotope": "11B", "quadrupole_coupling_size_MHz": 0.382, "highest_NQR_line_MHz": 0.191}, "B2": {"Vzz_1e21_V_per_m2": 0.37, "asymmetry": 0.08, "isotope": "11B", "quadrupole_coupling_size_MHz": 0.358, "highest_NQR_line_MHz": 0.179}, "B3": {"Vzz_1e21_V_per_m2": 0.83, "asymmetry": 0.21, "isotope": "11B", "quadrupole_coupling_size_MHz": 0.815, "highest_NQR_line_MHz": 0.41}}}, "structure": {"cell": {"a": 9.117, "c": 2.919}, "sites": [["Ru", "3f", 0.1846, 0, 0], ["Ru", "6k", 0.1896, 0.7236, 0.5], ["Al", "3f", 0.4528, 0, 0], ["B", "2c", "1/3", "2/3", 0], ["B", "3f", 0.7174, 0, 0], ["B", "3g", 0.8278, 0, 0.5]], "relaxed_in": "r²SCAN", "starting_structure": "a calculated one from the Open Quantum Materials Database"}, "ground_state": {"method": "r²SCAN", "program": "dft", "energy_above_hull_meV_per_atom": 30, "magnetic_order": "none"}, "notes_on_the_results": {"notes": ["By Löwdin's projections, Al's p orbital along the axis of Vzz holds 0.72 electrons, and the two across it 0.66 each on average. These counts move charge from anions to cations, so they compare only between sites with like neighbours, and to about 0.03 electron. In our tests an imbalance of under 0.2 electron followed the gradient poorly.", "At Ru1, Ru2, B1, B2 and B3, a coarser mesh of k-points may change the gradient by up to a quarter, or by 0.04 × 10²¹ V/m² where it is small."]}, "run_times": {"this_property": ["r²SCAN single point with electric field gradients, 2 runs (20 atoms): 14 s (612 k-points) and 17 s (1,078 k-points) on 16 vCPUs (AMD EPYC).", "r²SCAN single point (20 atoms, 612 k-points): 13 s on 16 vCPUs (AMD EPYC).", "Together these used 12 vCPU-minutes."]}}